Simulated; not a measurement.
{"formula": "Sc2Pd3Au3", "space_group": "R32", "property": "optical response and colour of a metal", "method": {"name": "r²SCAN", "program": "dft", "known_error": "In our tests on 21 metals, its reflectance near 633 nm missed the measured one by 4 percentage points in the median, but by 19 to 28 in copper, TiN and AuAl₂, and in an earlier test by 38 in VN."}, "notes": ["The spectrum is that of independent particles, without local fields or spin–orbit coupling. The free electrons' damping isn't calculated, but taken as 0.1 eV. The transitions between bands are smeared by 0.1 eV, and their lifetimes, which would smooth peaks and dips, are left out.", "A reflectance is a flat surface's at normal incidence, and the colour is that of its mirror reflection in daylight. They and ε are means over polarisations. The film is free-standing and has that mean ε, and the sunlight is AM1.5G. The sphere is far smaller than the wavelength, and a value for a range is a mean over photon energy.", "r²SCAN puts the filled d bands of Au too high, so any transitions from them begin too low, in a true metal by some tenths of an eV.", "The lowest plasmon is taken as the first energy at which ε₁ rises through zero with an ε₂ under 2, or under 5 if that zero is sharp. The strongest peak of energy loss can lie far higher. Over 8 eV ε₁ often grazes zero, so the plasmon can be many eV wide, and another zero could have counted. Its energy hasn't been tested against measurement."], "values": {"unscreened_plasma_energy_of_free_electrons_eV": 3.97, "polarisation_of_plasmon_and_onset": "none, as they are those of the mean ε", "lowest_plasmon_eV": 10.13, "interband_onset_eV": null, "reflectance_percent": {"450 nm": 47, "550 nm": 52, "633 nm": 52, "650 nm": 52}, "permittivity_at_633_nm": {"ε1": 5.2, "ε2": 22}, "interband_ε2": {"0.5 eV": 43, "0.75 eV": 22, "1 eV": 15, "1.25 eV": 14, "1.5 eV": 21, "2 eV": 22, "3 eV": 15, "5 eV": 8.5}, "colour_CIELAB": {"L*": 77, "a*": 0, "b*": 4, "C*": 4}, "sunlight_absorbed_by_an_opaque_piece_percent": 47, "daylight_through_a_10_nm_film_percent": 23, "width_of_hyperbolic_range_eV": 0.0, "absorption_of_a_small_sphere_in_water_um2_per_um3": {"400 to 700 nm": 13, "700 to 1350 nm": 5.8}, "mean_interband_ε2_from_800_to_2500_nm": 20}, "structure": {"cell": {"a": 7.601, "c": 8.316}, "sites": [["Sc", "6c", 0, 0, 0.2329], ["Pd", "9d", 0.2904, 0, 0], ["Au", "9e", 0.7361, 0, 0.5]], "relaxed_in": "r²SCAN", "starting_structure": "a calculated one from the Alexandria database"}, "ground_state": {"method": "r²SCAN", "program": "dft", "energy_above_hull_meV_per_atom": 99, "magnetic_order": "none"}, "notes_on_the_results": {"notes": ["The mean ε₁ first rises through zero at 1.09 eV, but with an ε₂ of 14 that is too damped to count as a plasmon. The lowest zero that is sharp, or has little loss, is the plasmon at 10.13 eV.", "Up to 8 eV, the mean ε₂ of the transitions between bands has local peaks of 22 at 1.8 eV and 15 at 4.2 eV. It is already over 1 at 0.3 eV, the lowest energy that is looked at, so no onset is given. A clear window, in which it stays under 1 just above the plasmon, is looked for only where the plasmon lies under 5 eV.", "At 633 nm, depending on the polarisation, it reflects 53% across c and 51% along c, a contrast of 3 points by the unrounded values.", "Between 0.5 and 5 eV, a small sphere of it in water absorbs with its most prominent peak at 1.08 eV, where its cross-section for each volume is 7.8 μm² per μm³ and ε is 1.0 + 12i for the polarisation that absorbs most. By 5 eV that cross-section has risen further, to 61. The sphere's plasmon needs ε₁ near −3.5 and a small ε₂.", "From 2.89 eV to 4.26 eV, ε₁ is negative for one polarisation and positive for another, and that is the widest of several such stretches. But to count as hyperbolic it has to be larger in size than ε₂ in both, and no such range is 0.05 eV wide. Within that stretch it comes nearest at 3.74 eV, where ε is 2.7 + 12i across c and −2.5 + 11i along c."]}, "run_times": {"this_property": ["r²SCAN single point with independent-particle optics (8 atoms, 432 k-points, 135 bands, k·p interpolation between the k-points): 80 s on 4 vCPUs (Intel Xeon)."]}}